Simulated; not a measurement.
{"defect": "a vacancy of In", "place": "7.0 Å into the In₀.₅Ga₀.₅As from interface 2, the lower (110) face of In₀.₅Ga₀.₅As under Al₂O₃", "stack": "Al₂O₃ on In₀.₅Ga₀.₅As(110)", "series": ["the In vacancy in a stack of Al₂O₃ on In₀.₅Ga₀.₅As(110), by its depth at interface 2, the lower (110) face of In₀.₅Ga₀.₅As under Al₂O₃"], "model": "The clean cell has 262 atoms and is 11.8 × 12.5 Å in the plane. It repeats 18 Å of In₀.₅Ga₀.₅As and 12 Å of amorphous Al₂O₃, with no vacuum. The cell is a periodic stack of 18 Å of In₀.₅Ga₀.₅As(110), at its own r²SCAN lattice in the plane, and 12 Å of amorphous Al₂O₃, of about 3.2 g/cm³. The alloy is ordered, with In and Ga in alternate (110) planes, and Ga in the outer ones. The channel's two faces have 8 Ga–O, 4 As–Al, 2 Ga–H and 2 As–H bonds. The film has just enough oxygen to close every shell. The learned potentials NEP89 and PET-MAD melted the film and cooled it over about 110 ps, with restraints that kept the faces' chosen bonds, the layers and a small dipole, and kept it from crystallising. It was chosen from several such quenches for a clean gap and a weak field in the channel, in r²SCAN. r²SCAN made and undid 12 defects in it, to let it settle, and relaxed its atoms and its period. A real interface has many local structures, and this is only one model. Its faces' As was allowed to bond to the film's metal but not to O, which sets a large dipole. Six As and two Ga atoms there are threefold. In HSE06 the film's bands, and probably its defects' levels with them, lie 1.5 eV lower against the channel than on a cation-terminated (001) face, and the barrier for electrons is 1.2 eV in place of 2.8. Measured barriers are nearer the latter.", "method": "Plane-wave PAW DFT in our DFT code, with waves that fade out about a cutoff of 510 eV and end at 561, the one k-point (¼, ¼, ¼) and 0.01 eV of Gaussian smearing. The meta-GGA r²SCAN and the screened hybrid HSE06 each relaxed all the atoms, at a fixed lattice. The learned potential PET-MAD, which knows no charge, relaxed 68 starts near this site and proposed 32 forms. Rough neutral single points, and then the relaxed states' orbitals, suggested which charges could be stable with the Fermi level between about -0.2 and 1.2 eV on HSE06's scale below. No charge past ±4 was tried, nor past ±2 in a cell that differs from the clean one only by an O atom or an added H. r²SCAN relaxed the likeliest forms, and some that were built by rule, with the charge +3, +2, +1, 0, −1, −2 or −3. In each charge that it held, it also relaxed any new form among the lowest two that another learned potential found from those forms and 32 or more distortions. That search had two rounds, whose starts and forms are counted together, repeats included. The second had more and other distortions, and handed up to twice as many forms to r²SCAN. HSE06 relaxed the lowest of them and further starts, with the charge +3, +2, +1, 0, −1, −2 or −3. Each charge's lowest state was then solved again, in every functional, with a free spin and a search for lower electronic states. A charge counts only if it stays at the defect. Its periodic images are removed by this study's own solution of Komsa and Pasquarello's model, with a Gaussian charge and a fitted dipole between layers of calculated permittivity, lined up at the far atoms. As a check, HSE06 relaxed each state again in a cell of twice the area, without that search. A layer's band edges are calculated apart, in the same functional on a k-mesh, and lined up by the potential at its inner atoms. They are the bulk material's, and lack a thin layer's confinement, though a monolayer's are those of the lone sheet. A crystal's have r²SCAN's shift from spin–orbit coupling, which nothing else has, and a glass's lie in the tails of its bands. No energy has vibrations or temperature.", "known_errors": "Against 10 measured levels of dangling bonds at Si and SiC under SiO₂, HSE06 was 0.58 eV off on average (28% of the gap). That failed our check, as it did no better between like cases than predicting no change. On Si its +1/0 levels were on average 0.31 eV too low (28%), and its 0/−1 levels 0.13 eV too high (12%). On SiC those of a C adatom over a second-layer C, which may not be the measured centre, were 2.01 eV too high (62%). Against 46 measured levels of main-group defects in bulk crystals, placed in the middle of such stacks' channels, HSE06 gave a value for 43, and was 0.13 eV off on average (7% of the gap). That missed our marks, but beat predicting no change between like cases. Against 24 measured levels of transition metals placed likewise, HSE06 was 0.18 eV off on average (13% of the gap). That passed our check. Against 9 measured levels in insulators, which are less surely assigned, HSE06 gave a value for 7, and was 0.54 eV off on average (8% of the insulator's calculated gap), mostly too low. That missed our marks, but beat predicting no change between like cases. Against 36 measured valence offsets at insulators, HSE06 was 0.73 eV off on average (36% of their size), mostly too low. That missed our marks, but beat predicting no change between like cases. HSE06's isotropic hyperfine couplings were a median of 22% from 9 measured ones. That missed our marks, but beat predicting no change between like cases. This stack's HSE06 barrier for holes from In₀.₅Ga₀.₅As into amorphous Al₂O₃, as a mean over its interfaces, is 1.04 eV (39%) over one laboratory's measurement. This stack's HSE06 barrier for electrons from the valence edge of In₀.₅Ga₀.₅As into amorphous Al₂O₃, as a mean over its interfaces, is 1.63 eV (48%) under the median of 2 laboratories' measurements. A 4×4 k-mesh moved r²SCAN's formation energies of seven defects by up to 0.03 eV (about 1%) in a stack on Si that is 12 Å wide, and a Si vacancy's by 0.18 eV (about 5%) in one of 11 Å. The search for forms had one round unless the method says two, and it can miss a lower one, above all in a glass. After one round, a harder search put some charge over 0.1 eV lower in r²SCAN in 18 of 70 random defects, by 0.55 eV on average (19% of those formation energies) and up to 1.3. After two, a third round did so in 8 of 50 others, by 0.47 eV on average (23% of those formation energies) and up to 1.0. A state with fewer than two unpaired electrons had our DFT code's light search for lower electronic states, and its standard one lowered none of 180 such states. In 139 defects, VASP's r²SCAN levels on the same structures differed by 0.02 eV on average (0.8% of the first layer's HSE06 gap).", "notes": ["In HSE06's charge +3, +2 and +1 a neighbouring As has moved into the vacant site and left its own, which makes another defect. So a level between such a charge and another joins two different defects.", "In charge 0 and −1 the atoms ended in different forms in HSE06 and r²SCAN, so part of their difference is one of structure.", "At a level outside the gap of In₀.₅Ga₀.₅As, one of the two charges would in time give its carrier to those bands. It stays at the defect here, since this thin cell's gap is wider or its own atoms hold it.", "In r²SCAN charge −1 has another spin than in HSE06."], "conventions": "Edges, levels and orbitals count from each functional's own valence edge of In₀.₅Ga₀.₅As, where that layer comes nearest to the defect. A formation energy has the Fermi level there, and exchanges atoms with tetragonal In. A solid element has its r²SCAN structure, a dense k-mesh, and no spin unless it's Cr, Mn, Fe, Co or Ni. A hybrid's energy for a metal is a doubtful zero, as the program often warned there of an unstable state, and its search lowered Co and Ni by 0.1 to 0.3 eV an atom. Atoms keep their numbers in the clean stack. The near atoms' places count from the defect's centre, with z across the layers. Each is at its periodic image nearest that, so a bond may cross the cell's edge. An IAO charge is an atom's charge in our DFT code's intrinsic atomic orbitals. A distortion includes any shift of whole layers against each other, which so small a cell can exaggerate.", "the_site_in_the_clean_stack_in_HSE06": {"atoms": [{"atom": "In37", "bonds_angstrom": ["As 2.615", "As 2.620", "As 2.621", "As 2.628"], "bond_angles_degrees": [105.1, 106.2, 110.4, 110.6, 111.9, 112.7], "iao_charge": 0.24}], "distances_between_its_neighbours_angstrom": [4.16, 4.2, 4.31, 4.32, 4.34, 4.36]}, "band_edges_eV": {"HSE06": {"In₀.₅Ga₀.₅As": {"valence": 0.0, "conduction": 0.52}, "amorphous Al₂O₃": {"valence": -3.35, "conduction": 2.09}}, "HISS": {"In₀.₅Ga₀.₅As": {"valence": 0.0, "conduction": 0.84}, "amorphous Al₂O₃": {"valence": -3.9, "conduction": 2.6}}, "TASK": {"In₀.₅Ga₀.₅As": {"valence": 0.0, "conduction": 0.83}, "amorphous Al₂O₃": {"valence": -2.94, "conduction": 3.18}}, "r²SCAN": {"In₀.₅Ga₀.₅As": {"valence": 0.0, "conduction": 0.19}, "amorphous Al₂O₃": {"valence": -2.71, "conduction": 1.67}}, "G₀W₀ from HSE06, in the bulk crystal, on HSE06's scale, with no like correction to the defect's levels": {"known_error": "G₀W₀'s edges aren't shown to be better than the hybrids'. It has no vertex terms or vibrations, its gap of Si is 1.41 eV, or 26% over the 1.12 measured at room temperature, and a start from r²SCAN made seven crystals' gaps 6 to 15% narrower.", "In₀.₅Ga₀.₅As": {"valence": -0.53, "conduction": 0.14}}}, "lowest held charges as the Fermi level rises through the gap of In₀.₅Ga₀.₅As": {"HSE06": ["+3", "+1", "−2"], "HISS": ["+3", "+1", "−1", "−2", "−3"], "TASK": ["+1", "−2", "−3"], "r²SCAN": ["+1"]}, "charge_transition_levels": [{"charges": "+3/+2", "eV": {"HSE06": 0.36, "HISS": 0.48, "TASK": 0.14, "r²SCAN": 0.12}, "against In₀.₅Ga₀.₅As": {"in the gap": ["HSE06", "HISS", "TASK", "r²SCAN"]}, "in_HSE06": {"both_charges_can_be_the_lowest": false, "mass_weighted_distortion_angstrom_root_u": 30.7, "note": "The two charges differ in their bonds, so the distortion and any relaxation energy include that rebonding, which may have a barrier.", "from the edges of In₀.₅Ga₀.₅As, eV": {"over_valence": 0.36, "under_conduction": 0.16}, "from the edges of amorphous Al₂O₃, eV": {"over_valence": 3.71, "under_conduction": 1.73}, "at the fixed atoms of charge +3": {"vertical_level_eV": 0.74, "relaxation_energy_eV": 0.38}, "at the fixed atoms of charge +2": {"vertical_level_eV": -0.25, "relaxation_energy_eV": 0.61}, "eV in a cell of twice the area": 0.34}}, {"charges": "+3/+1", "eV": {"HSE06": 0.05, "HISS": 0.25, "TASK": -0.15, "r²SCAN": -0.17}, "against In₀.₅Ga₀.₅As": {"in the gap": ["HSE06", "HISS"], "under the valence edge": ["TASK", "r²SCAN"]}, "in_HSE06": {"both_charges_can_be_the_lowest": true, "mass_weighted_distortion_angstrom_root_u": 33.5, "note": "The two charges differ in their bonds, so the distortion and any relaxation energy include that rebonding, which may have a barrier.", "from the edges of In₀.₅Ga₀.₅As, eV": {"over_valence": 0.05, "under_conduction": 0.47}, "from the edges of amorphous Al₂O₃, eV": {"over_valence": 3.4, "under_conduction": 2.04}, "eV in a cell of twice the area": 0.07}}, {"charges": "+2/+1", "eV": {"HSE06": -0.25, "HISS": 0.01, "TASK": -0.45, "r²SCAN": -0.46}, "against In₀.₅Ga₀.₅As": {"under the valence edge": ["HSE06", "TASK", "r²SCAN"], "in the gap": ["HISS"]}, "in_HSE06": {"both_charges_can_be_the_lowest": false, "mass_weighted_distortion_angstrom_root_u": 32.2, "note": "The two charges differ in their bonds, so the distortion and any relaxation energy include that rebonding, which may have a barrier.", "from the edges of In₀.₅Ga₀.₅As, eV": {"over_valence": -0.25, "under_conduction": 0.77}, "from the edges of amorphous Al₂O₃, eV": {"over_valence": 3.1, "under_conduction": 2.34}, "at the fixed atoms of charge +2": {"vertical_level_eV": 0.67, "relaxation_energy_eV": 0.92}, "eV in a cell of twice the area": -0.2}}, {"charges": "+1/0", "eV": {"HSE06": 0.73, "HISS": 0.66, "TASK": 0.48, "r²SCAN": 0.46}, "against In₀.₅Ga₀.₅As": {"over the conduction edge": ["HSE06", "r²SCAN"], "in the gap": ["HISS", "TASK"]}, "in_HSE06": {"both_charges_can_be_the_lowest": false, "mass_weighted_distortion_angstrom_root_u": 28.2, "note": "The two charges differ in their bonds, so the distortion and any relaxation energy include that rebonding, which may have a barrier.", "from the edges of In₀.₅Ga₀.₅As, eV": {"over_valence": 0.73, "under_conduction": -0.21}, "from the edges of amorphous Al₂O₃, eV": {"over_valence": 4.07, "under_conduction": 1.36}, "eV in a cell of twice the area": 0.64}}, {"charges": "+1/−2", "eV": {"HSE06": 0.47, "HISS": 0.59, "TASK": 0.26, "r²SCAN": 0.21}, "against In₀.₅Ga₀.₅As": {"in the gap": ["HSE06", "HISS", "TASK"], "over the conduction edge": ["r²SCAN"]}, "in_HSE06": {"both_charges_can_be_the_lowest": true, "mass_weighted_distortion_angstrom_root_u": 23.6, "note": "The two charges differ in their bonds, so the distortion and any relaxation energy include that rebonding, which may have a barrier.", "from the edges of In₀.₅Ga₀.₅As, eV": {"over_valence": 0.47, "under_conduction": 0.05}, "from the edges of amorphous Al₂O₃, eV": {"over_valence": 3.82, "under_conduction": 1.62}, "eV in a cell of twice the area": 0.47}}, {"charges": "0/−1", "eV": {"HSE06": 0.27, "HISS": 0.46, "TASK": 0.18, "r²SCAN": 0.05}, "against In₀.₅Ga₀.₅As": {"in the gap": ["HSE06", "HISS", "TASK", "r²SCAN"]}, "in_HSE06": {"both_charges_can_be_the_lowest": false, "mass_weighted_distortion_angstrom_root_u": 4.2, "from the edges of In₀.₅Ga₀.₅As, eV": {"over_valence": 0.27, "under_conduction": 0.25}, "from the edges of amorphous Al₂O₃, eV": {"over_valence": 3.62, "under_conduction": 1.82}, "at the fixed atoms of charge −1": {"vertical_level_eV": 0.08, "relaxation_energy_eV": 0.19}, "eV in a cell of twice the area": 0.19}}, {"charges": "−1/−2", "eV": {"HSE06": 0.42, "HISS": 0.66, "TASK": 0.14, "r²SCAN": 0.11}, "against In₀.₅Ga₀.₅As": {"in the gap": ["HSE06", "HISS", "TASK", "r²SCAN"]}, "in_HSE06": {"both_charges_can_be_the_lowest": false, "mass_weighted_distortion_angstrom_root_u": 19.5, "note": "The two charges differ in their bonds, so the distortion and any relaxation energy include that rebonding, which may have a barrier.", "from the edges of In₀.₅Ga₀.₅As, eV": {"over_valence": 0.42, "under_conduction": 0.1}, "from the edges of amorphous Al₂O₃, eV": {"over_valence": 3.76, "under_conduction": 1.68}, "at the fixed atoms of charge −2": {"vertical_level_eV": 0.07, "relaxation_energy_eV": 0.35}, "eV in a cell of twice the area": 0.57}}, {"charges": "−2/−3", "eV": {"HSE06": 0.55, "HISS": 0.75, "TASK": 0.51, "r²SCAN": 0.4}, "against In₀.₅Ga₀.₅As": {"over the conduction edge": ["HSE06", "r²SCAN"], "in the gap": ["HISS", "TASK"]}, "in_HSE06": {"both_charges_can_be_the_lowest": true, "that without the shift of the whole In₀.₅Ga₀.₅As against the rest": 6.2, "note": "The two charges differ in their bonds, so the distortion and any relaxation energy include that rebonding, which may have a barrier.", "from the edges of In₀.₅Ga₀.₅As, eV": {"over_valence": 0.55, "under_conduction": -0.03}, "from the edges of amorphous Al₂O₃, eV": {"over_valence": 3.89, "under_conduction": 1.54}, "at the fixed atoms of charge −2": {"vertical_level_eV": 0.92, "relaxation_energy_eV": 0.38}, "at the fixed atoms of charge −3": {"vertical_level_eV": 0.37, "relaxation_energy_eV": 0.17}, "eV in a cell of twice the area": 0.53}}], "U = E(q+1) + E(q−1) − 2E(q), in eV, by q": {"+2": {"HSE06": -0.61, "HISS": -0.47, "TASK": -0.59, "r²SCAN": -0.58}, "+1": {"HSE06": 0.98, "HISS": 0.65, "TASK": 0.93, "r²SCAN": 0.92}, "0": {"HSE06": -0.45, "HISS": -0.2, "TASK": -0.3, "r²SCAN": -0.42}, "−1": {"HSE06": 0.14, "HISS": 0.2, "TASK": -0.04, "r²SCAN": 0.07}, "−2": {"HSE06": 0.13, "HISS": 0.09, "TASK": 0.37, "r²SCAN": 0.29}}, "charge_states": [{"charge": "+3", "formation_energy_eV": {"HSE06": 2.78, "HISS": 2.87, "r²SCAN": 3.5}, "in_HSE06": {"net_spin_moment_mu_B": 0, "atoms": [{"atom": "As44", "bonds_angstrom": {"As49": 2.482, "Ga33": 2.524, "Ga59": 2.532, "In42": 2.665}, "bond_angles_degrees": [106.2, 106.8, 106.8, 107.6, 112.6, 116.4], "iao_charge": -0.04, "iao_charge_in_the_clean_stack": -0.17}, {"atom": "As45", "bonds_angstrom": {"As49": 2.49, "Ga34": 2.531, "Ga56": 2.532, "In40": 2.666}, "bond_angles_degrees": [106.2, 106.4, 107.3, 107.7, 112.0, 116.6], "iao_charge": -0.04, "iao_charge_in_the_clean_stack": -0.17}, {"atom": "As29", "bonds_angstrom": {"As49": 2.503, "Ga28": 2.538, "Ga27": 2.555, "In18": 2.727}, "bond_angles_degrees": [106.5, 107.3, 107.4, 107.9, 109.7, 117.7], "iao_charge": -0.05, "iao_charge_in_the_clean_stack": -0.17}, {"atom": "As49", "bonds_angstrom": {"As44": 2.482, "As45": 2.49, "As29": 2.503}, "bond_angles_degrees": [102.8, 105.1, 105.7], "iao_charge": 0.08, "iao_charge_in_the_clean_stack": -0.17}, {"atom": "Ga50", "bonds_angstrom": {"As62": 2.404, "As51": 2.405, "As39": 2.411}, "bond_angles_degrees": [115.2, 119.1, 122.1], "iao_charge": 0.24, "iao_charge_in_the_clean_stack": 0.11}, {"atom": "Ga53", "bonds_angstrom": {"As65": 2.397, "As38": 2.401, "As54": 2.407}, "bond_angles_degrees": [117.2, 119.2, 120.2], "iao_charge": 0.25, "iao_charge_in_the_clean_stack": 0.1}, {"atom": "In66", "bonds_angstrom": {"As68": 2.56, "As77": 2.566, "As71": 2.568}, "bond_angles_degrees": [112.8, 119.8, 121.0], "iao_charge": 0.38, "iao_charge_in_the_clean_stack": 0.24}], "distances_across_the_defect_angstrom": {"As44–As49": 2.48, "As45–As49": 2.49, "As29–As49": 2.5, "As44–As45": 3.89, "As44–As29": 3.96, "As45–As29": 3.98}, "new_bonds_angstrom": {"As29–As49": 2.5, "As44–As49": 2.48, "As45–As49": 2.49}, "broken_bonds_angstrom": {"As49–Ga50": 4.6, "As49–Ga53": 4.58, "As49–In66": 4.45}, "largest_move_of_a_host_atom_angstrom": {"within 5 Å": 2.45, "beyond": 0.21}, "localised_orbitals": [{"eV": 0.67, "spin": "both", "filling": 0.0, "share_on_the_near_atoms": 0.57, "largest_shares": {"Ga53": 0.12, "In66": 0.11, "Ga50": 0.1, "As49": 0.07}}], "included_correction_for_periodic_images_eV": 0.37, "near_atoms_angstrom": {"As49": [0.06, -0.01, 0.17], "As29": [1.41, 0.01, -1.94], "As44": [-1.47, 1.93, -0.03], "As45": [-1.48, -1.96, -0.03], "Ga28": [2.88, -2.06, -1.93], "Ga59": [-2.86, 2.02, 2.09], "Ga27": [2.94, 2.05, -1.97], "Ga56": [-2.85, -2.06, 2.09], "Ga33": [-2.89, 2.03, -2.11], "In42": [0.05, 4.11, -0.05], "In40": [0.06, -4.14, -0.02], "Ga34": [-2.92, -2.05, -2.11], "In18": [0.05, 0.02, -4.31], "In66": [-0.2, -0.04, 4.61], "Ga53": [3.33, 2.55, 2.12], "Ga50": [3.32, -2.56, 2.19], "As35": [-4.3, -0.01, -2.08], "As39": [4.37, -2.06, 0.08], "As38": [4.4, 2.04, 0.03], "As54": [1.58, 4.2, 2.09], "As71": [-1.55, 2.11, 4.2], "As68": [-1.58, -2.16, 4.21], "As51": [1.59, -4.23, 2.12], "As65": [4.42, 2.04, 4.19], "As62": [4.39, -2.08, 4.29], "As77": [1.74, -0.02, 6.29]}}, "change of HSE06's formation energy in a cell of twice the area, eV": 0.04, "higher_forms_without_the_electronic_search": {"r²SCAN": [{"eV_higher": 0.04, "net_spin_moment_mu_B": 0, "new_bonds_angstrom": {"As29–As44": 2.5, "As29–As45": 2.5, "As29–As49": 2.52}, "broken_bonds_angstrom": {"In18–As29": 4.6, "Ga27–As29": 4.58, "Ga28–As29": 4.5}}, {"eV_higher": 0.21, "net_spin_moment_mu_B": 0, "new_bonds_angstrom": {"As29–As45": 2.49, "As44–As45": 2.52, "As45–As49": 2.5}, "broken_bonds_angstrom": {"Ga34–As45": 4.54, "In40–As45": 4.35, "As45–Ga56": 4.57}}]}}, {"charge": "+2", "formation_energy_eV": {"HSE06": 3.14, "HISS": 3.35, "r²SCAN": 3.62}, "in_HSE06": {"net_spin_moment_mu_B": 1, "atoms": [{"atom": "As44", "bonds_angstrom": {"As29": 2.499, "Ga33": 2.521, "Ga59": 2.537, "In42": 2.663}, "bond_angles_degrees": [104.6, 106.5, 106.8, 108.3, 112.3, 117.5], "iao_charge": -0.05, "iao_charge_in_the_clean_stack": -0.17}, {"atom": "As45", "bonds_angstrom": {"As29": 2.493, "Ga34": 2.527, "Ga56": 2.54, "In40": 2.672}, "bond_angles_degrees": [105.6, 106.0, 106.5, 109.2, 111.6, 117.2], "iao_charge": -0.05, "iao_charge_in_the_clean_stack": -0.17}, {"atom": "As29", "bonds_angstrom": {"As45": 2.493, "As44": 2.499, "As49": 2.512}, "bond_angles_degrees": [102.4, 104.5, 104.8], "iao_charge": 0.11, "iao_charge_in_the_clean_stack": -0.17}, {"atom": "As49", "bonds_angstrom": {"As29": 2.512, "Ga53": 2.547, "Ga50": 2.553, "In66": 2.674}, "bond_angles_degrees": [106.4, 106.6, 109.0, 109.8, 110.5, 114.3], "iao_charge": -0.05, "iao_charge_in_the_clean_stack": -0.17}, {"atom": "Ga28", "bonds_angstrom": {"As39": 2.478, "As25": 2.486, "As14": 2.511}, "bond_angles_degrees": [108.2, 108.2, 109.9], "iao_charge": 0.0, "iao_charge_in_the_clean_stack": 0.1}, {"atom": "In18", "bonds_angstrom": {"As1": 2.545, "As20": 2.589, "As23": 2.602}, "bond_angles_degrees": [110.2, 120.1, 122.5], "iao_charge": 0.32, "iao_charge_in_the_clean_stack": 0.23}, {"atom": "Ga27", "bonds_angstrom": {"As17": 2.392, "As38": 2.394, "As26": 2.413}, "bond_angles_degrees": [115.1, 117.6, 123.1], "iao_charge": 0.23, "iao_charge_in_the_clean_stack": 0.1}], "distances_across_the_defect_angstrom": {"As45–As29": 2.49, "As44–As29": 2.5, "As29–As49": 2.51, "As44–As45": 3.89, "As44–As49": 3.96, "As45–As49": 3.96}, "new_bonds_angstrom": {"As29–As44": 2.5, "As29–As45": 2.49, "As29–As49": 2.51}, "broken_bonds_angstrom": {"In18–As29": 4.5, "Ga27–As29": 4.55, "Ga28–As29": 3.97}, "largest_move_of_a_host_atom_angstrom": {"within 5 Å": 2.49, "beyond": 0.17}, "hirshfeld_spins": {"Ga28": 0.39, "As14": 0.07, "As39": 0.06}, "hyperfine_couplings_MHz": [{"atom": "Ga28", "isotope": "Ga-69", "isotropic": 1714.0, "principal_values": [1641.3, 1641.8, 1858.8]}, {"atom": "As29", "isotope": "As-75", "isotropic": 345.1, "principal_values": [335.2, 349.7, 350.3]}, {"atom": "As25", "isotope": "As-75", "isotropic": 146.4, "principal_values": [130.8, 136.2, 172.2]}, {"atom": "As14", "isotope": "As-75", "isotropic": 117.0, "principal_values": [97.9, 101.5, 151.6]}], "localised_orbitals": [{"eV": -0.21, "spin": "up", "filling": 1.0, "share_on_the_near_atoms": 0.46, "largest_shares": {"Ga28": 0.3, "As14": 0.07, "As39": 0.06, "As25": 0.05}}, {"eV": 0.63, "spin": "down", "filling": 0.0, "share_on_the_near_atoms": 0.51, "largest_shares": {"Ga28": 0.21, "Ga27": 0.08, "In18": 0.06, "As29": 0.05}}], "included_correction_for_periodic_images_eV": 0.18, "near_atoms_angstrom": {"As29": [0.07, -0.04, -0.1], "As44": [-1.48, 1.91, 0.13], "As49": [1.42, -0.03, 2.01], "As45": [-1.48, -1.98, 0.14], "Ga33": [-2.85, 2.02, -1.98], "Ga34": [-2.87, -2.06, -1.97], "Ga28": [2.93, -2.08, -1.95], "In42": [0.04, 4.1, 0.06], "Ga53": [2.88, 2.06, 2.09], "In40": [0.07, -4.16, 0.06], "Ga50": [2.92, -2.09, 2.12], "Ga59": [-2.93, 2.01, 2.22], "Ga56": [-2.92, -2.06, 2.22], "In66": [-0.04, -0.03, 4.25], "In18": [-0.08, -0.02, -4.61], "Ga27": [3.36, 2.47, -1.98], "As35": [-4.25, -0.02, -2.02], "As20": [-1.43, -2.15, -4.03], "As39": [4.34, -2.09, 0.09], "As23": [-1.49, 2.11, -4.09], "As38": [4.4, 2.03, 0.12], "As26": [1.62, 4.14, -2.04], "As25": [1.64, -4.2, -2.02], "As14": [4.4, -1.98, -3.99], "As17": [4.42, 2.05, -4.08], "As1": [1.68, 0.03, -6.44]}}, "change of HSE06's formation energy in a cell of twice the area, eV": 0.01, "higher_forms_without_the_electronic_search": {"HSE06": [{"eV_higher": 0.04, "net_spin_moment_mu_B": 1, "new_bonds_angstrom": {"As29–As49": 2.51, "As44–As49": 2.49, "As45–As49": 2.5}, "broken_bonds_angstrom": {"As49–Ga50": 4.54, "As49–Ga53": 4.08, "As49–In66": 4.25}}], "r²SCAN": [{"eV_higher": 0.07, "net_spin_moment_mu_B": 1, "new_bonds_angstrom": {"As29–As44": 2.5, "As29–As45": 2.51, "As29–As49": 2.54}, "broken_bonds_angstrom": {"In18–As29": 3.96, "Ga27–As29": 4.53, "Ga28–As29": 4.42}}]}}, {"charge": "+1", "formation_energy_eV": {"HSE06": 2.89, "HISS": 3.36, "r²SCAN": 3.17}, "in_HSE06": {"net_spin_moment_mu_B": 0, "atoms": [{"atom": "As44", "bonds_angstrom": {"As45": 2.515, "Ga33": 2.533, "Ga59": 2.549, "In42": 2.662}, "bond_angles_degrees": [107.2, 107.9, 108.3, 109.7, 110.3, 113.3], "iao_charge": -0.05, "iao_charge_in_the_clean_stack": -0.17}, {"atom": "As45", "bonds_angstrom": {"As49": 2.481, "As29": 2.493, "As44": 2.515}, "bond_angles_degrees": [103.7, 105.0, 106.3], "iao_charge": 0.11, "iao_charge_in_the_clean_stack": -0.17}, {"atom": "As29", "bonds_angstrom": {"As45": 2.493, "Ga27": 2.523, "Ga28": 2.546, "In18": 2.716}, "bond_angles_degrees": [104.6, 105.4, 109.6, 109.9, 110.7, 115.9], "iao_charge": -0.06, "iao_charge_in_the_clean_stack": -0.17}, {"atom": "As49", "bonds_angstrom": {"As45": 2.481, "Ga53": 2.515, "Ga50": 2.544, "In66": 2.67}, "bond_angles_degrees": [104.5, 105.6, 106.6, 109.1, 113.7, 116.5], "iao_charge": -0.06, "iao_charge_in_the_clean_stack": -0.17}, {"atom": "Ga34", "bonds_angstrom": {"As20": 2.516, "As31": 2.521, "As35": 2.614, "In40": 2.945}, "bond_angles_degrees": [98.4, 99.7, 101.0, 103.1, 110.1, 142.7], "iao_charge": 0.0, "iao_charge_in_the_clean_stack": 0.1}, {"atom": "In40", "bonds_angstrom": {"As25": 2.676, "As47": 2.696, "As51": 2.836, "Ga34": 2.945}, "bond_angles_degrees": [89.2, 94.2, 100.2, 103.9, 106.2, 155.5], "iao_charge": 0.16, "iao_charge_in_the_clean_stack": 0.24}, {"atom": "Ga56", "bonds_angstrom": {"As68": 2.404, "As57": 2.416, "As55": 2.419}, "bond_angles_degrees": [116.2, 117.4, 121.1], "iao_charge": 0.23, "iao_charge_in_the_clean_stack": 0.1}], "distances_across_the_defect_angstrom": {"As45–As49": 2.48, "As45–As29": 2.49, "As44–As45": 2.51, "As29–As49": 3.91, "As44–As49": 3.96, "As44–As29": 4.01}, "new_bonds_angstrom": {"As29–As45": 2.49, "Ga34–In40": 2.95, "As44–As45": 2.51, "As45–As49": 2.48}, "broken_bonds_angstrom": {"Ga34–As45": 3.96, "In40–As45": 3.66, "As45–Ga56": 4.58}, "largest_move_of_a_host_atom_angstrom": {"within 5 Å": 2.56, "beyond": 0.24}, "included_correction_for_periodic_images_eV": 0.04, "near_atoms_angstrom": {"As45": [0.04, -0.12, 0.05], "As44": [-1.36, 1.98, 0.07], "As29": [1.57, 0.08, -1.91], "As49": [1.56, 0.11, 2.0], "In40": [-0.45, -3.73, -0.29], "Ga33": [-2.81, 1.92, -2.0], "Ga34": [-2.58, -2.41, -1.84], "Ga28": [2.94, -2.07, -1.92], "Ga59": [-2.83, 2.04, 2.15], "Ga50": [2.88, -2.07, 2.09], "In66": [0.02, 0.04, 4.18], "Ga27": [3.08, 2.1, -1.94], "In42": [0.09, 4.21, 0.0], "In18": [0.13, -0.02, -4.21], "Ga53": [3.0, 2.17, 2.07], "As35": [-4.04, -0.24, -1.93], "Ga56": [-3.2, -2.1, 2.61], "As51": [1.37, -4.02, 1.86], "As20": [-1.4, -2.14, -4.04], "As55": [-4.29, 0.01, 2.14], "As25": [1.57, -4.14, -2.0], "As68": [-1.53, -2.07, 4.34], "As31": [-4.28, -4.26, -1.98], "As47": [-1.53, -6.17, 0.03], "As57": [-4.31, -4.2, 2.17]}}, "change of HSE06's formation energy in a cell of twice the area, eV": 0.07, "higher_forms_without_the_electronic_search": {"r²SCAN": [{"eV_higher": 0.09, "net_spin_moment_mu_B": 0, "new_bonds_angstrom": {"As29–As49": 2.52, "As44–As49": 2.48, "As45–As49": 2.51, "Ga50–In66": 2.94}, "broken_bonds_angstrom": {"As49–Ga50": 4.01, "As49–Ga53": 4.57, "As49–In66": 3.71}}, {"eV_higher": 0.18, "net_spin_moment_mu_B": 0, "new_bonds_angstrom": {"In18–Ga28": 2.99, "As29–As44": 2.49, "As29–As45": 2.5, "As29–As49": 2.52}, "broken_bonds_angstrom": {"In18–As29": 3.76, "Ga27–As29": 4.63, "Ga28–As29": 3.92}}, {"eV_higher": 0.21, "net_spin_moment_mu_B": 0, "new_bonds_angstrom": {"In18–Ga28": 2.99, "As29–As44": 2.49, "As29–As45": 2.51, "As29–As49": 2.53}, "broken_bonds_angstrom": {"In18–As29": 3.77, "Ga27–As29": 4.6, "Ga28–As29": 3.91}}, {"eV_higher": 0.71, "net_spin_moment_mu_B": 0, "new_bonds_angstrom": {"As1–As29": 2.57}}, {"eV_higher": 0.92, "net_spin_moment_mu_B": 0}, {"eV_higher": 0.99, "net_spin_moment_mu_B": 0, "new_bonds_angstrom": {"As29–As49": 2.67}, "broken_bonds_angstrom": {"In18–As29": 3.81}}]}}, {"charge": "0", "formation_energy_eV": {"HSE06": 3.61, "HISS": 4.02, "r²SCAN": 3.63}, "in_HSE06": {"net_spin_moment_mu_B": 1, "atoms": [{"atom": "As44", "bonds_angstrom": {"Ga33": 2.46, "Ga59": 2.491, "In42": 2.635}, "bond_angles_degrees": [106.9, 108.3, 109.8], "iao_charge": -0.07, "iao_charge_in_the_clean_stack": -0.17}, {"atom": "As45", "bonds_angstrom": {"Ga34": 2.443, "Ga56": 2.478, "In40": 2.636}, "bond_angles_degrees": [100.1, 101.0, 102.4], "iao_charge": -0.19, "iao_charge_in_the_clean_stack": -0.17}, {"atom": "As29", "bonds_angstrom": {"Ga27": 2.52, "Ga28": 2.54, "As1": 2.544, "In18": 2.66}, "bond_angles_degrees": [60.3, 102.8, 105.1, 112.5, 122.8, 124.5], "iao_charge": -0.04, "iao_charge_in_the_clean_stack": -0.17}, {"atom": "As49", "bonds_angstrom": {"Ga53": 2.456, "Ga50": 2.47, "In66": 2.62}, "bond_angles_degrees": [97.7, 99.9, 103.6], "iao_charge": -0.23, "iao_charge_in_the_clean_stack": -0.17}], "distances_across_the_defect_angstrom": {"As44–As45": 3.65, "As45–As49": 3.71, "As44–As49": 3.86, "As29–As49": 4.41, "As45–As29": 4.57, "As44–As29": 4.74}, "new_bonds_angstrom": {"As1–As29": 2.54}, "largest_move_of_a_host_atom_angstrom": {"within 5 Å": 0.69, "beyond": 1.38}, "hirshfeld_spins": {"As44": 0.47, "As45": 0.09}, "hyperfine_couplings_MHz": [{"atom": "As44", "isotope": "As-75", "isotropic": 319.6, "principal_values": [157.6, 158.6, 642.6]}, {"atom": "As45", "isotope": "As-75", "isotropic": 186.4, "principal_values": [157.4, 159.2, 242.6]}, {"atom": "As47", "isotope": "As-75", "isotropic": 20.1, "principal_values": [-3.0, 1.2, 62.0]}, {"atom": "As60", "isotope": "As-75", "isotropic": 22.7, "principal_values": [3.5, 4.6, 60.2]}], "localised_orbitals": [{"eV": -0.37, "spin": "up", "filling": 1.0, "share_on_the_near_atoms": 0.38, "largest_shares": {"As45": 0.13, "As49": 0.09, "As105": 0.08, "As44": 0.04}}, {"eV": 0.52, "spin": "down", "filling": 0.0, "share_on_the_near_atoms": 0.66, "largest_shares": {"As44": 0.38, "As45": 0.08}}], "included_correction_for_periodic_images_eV": -0.07, "near_atoms_angstrom": {"As49": [1.36, 0.02, 1.76], "As45": [-1.45, -1.72, 0.06], "As44": [-1.56, 1.93, 0.11], "As29": [1.81, 0.02, -2.63], "In40": [-0.07, -3.96, 0.09], "In18": [-0.49, 0.0, -3.98], "In66": [0.07, -0.01, 4.04], "Ga53": [2.84, 1.94, 2.14], "Ga50": [2.82, -1.93, 2.18], "In42": [0.0, 4.06, 0.08], "Ga34": [-2.98, -2.14, -1.79], "Ga56": [-2.89, -2.07, 2.04], "Ga33": [-3.0, 2.07, -1.89], "Ga28": [3.04, -2.1, -1.97], "Ga59": [-2.97, 2.02, 2.16], "Ga27": [3.09, 2.11, -2.03], "As35": [-4.31, -0.03, -2.01], "As1": [1.84, 0.05, -5.17]}}, "change of HSE06's formation energy in a cell of twice the area, eV": -0.02, "higher_forms_without_the_electronic_search": {"r²SCAN": [{"eV_higher": 0.07, "net_spin_moment_mu_B": 1, "new_bonds_angstrom": {"As1–As29": 2.57}}, {"eV_higher": 0.16, "net_spin_moment_mu_B": 1}, {"eV_higher": 0.21, "net_spin_moment_mu_B": 3}, {"eV_higher": 0.3, "net_spin_moment_mu_B": 1, "new_bonds_angstrom": {"As29–As49": 2.68}, "broken_bonds_angstrom": {"In18–As29": 3.74}}, {"eV_higher": 0.69, "net_spin_moment_mu_B": 1, "new_bonds_angstrom": {"As45–As47": 2.62}, "broken_bonds_angstrom": {"In42–As47": 3.61}}]}}, {"charge": "−1", "formation_energy_eV": {"HSE06": 3.89, "HISS": 4.47, "r²SCAN": 3.67}, "in_HSE06": {"net_spin_moment_mu_B": 0, "atoms": [{"atom": "As44", "bonds_angstrom": {"Ga33": 2.435, "Ga59": 2.475, "In42": 2.602}, "bond_angles_degrees": [99.7, 100.1, 100.8], "iao_charge": -0.2, "iao_charge_in_the_clean_stack": -0.17}, {"atom": "As45", "bonds_angstrom": {"Ga34": 2.438, "Ga56": 2.47, "In40": 2.603}, "bond_angles_degrees": [100.3, 100.8, 101.4], "iao_charge": -0.19, "iao_charge_in_the_clean_stack": -0.17}, {"atom": "As29", "bonds_angstrom": {"Ga27": 2.526, "As1": 2.543, "Ga28": 2.545, "In18": 2.647}, "bond_angles_degrees": [61.0, 103.3, 105.8, 113.4, 122.9, 123.6], "iao_charge": -0.04, "iao_charge_in_the_clean_stack": -0.17}, {"atom": "As49", "bonds_angstrom": {"Ga50": 2.453, "Ga53": 2.461, "In66": 2.615}, "bond_angles_degrees": [98.6, 99.8, 104.5], "iao_charge": -0.22, "iao_charge_in_the_clean_stack": -0.17}], "distances_across_the_defect_angstrom": {"As44–As45": 3.47, "As44–As49": 3.69, "As45–As49": 3.69, "As29–As49": 4.42, "As44–As29": 4.52, "As45–As29": 4.57}, "new_bonds_angstrom": {"As1–As29": 2.54}, "largest_move_of_a_host_atom_angstrom": {"within 5 Å": 0.75, "beyond": 1.37}, "localised_orbitals": [{"eV": -0.02, "spin": "both", "filling": 1.0, "share_on_the_near_atoms": 0.49, "largest_shares": {"As45": 0.17, "As49": 0.1, "As44": 0.05, "As47": 0.03}}, {"eV": 0.18, "spin": "both", "filling": 1.0, "share_on_the_near_atoms": 0.46, "largest_shares": {"As44": 0.16, "As45": 0.08, "As47": 0.05, "As49": 0.05}}], "included_correction_for_periodic_images_eV": 0.03, "near_atoms_angstrom": {"As49": [1.36, -0.02, 1.77], "As44": [-1.42, 1.72, 0.06], "As45": [-1.43, -1.74, 0.07], "As29": [1.8, 0.04, -2.63], "In18": [-0.51, 0.04, -3.91], "In42": [-0.13, 3.98, 0.08], "In40": [-0.12, -3.99, 0.1], "Ga53": [2.81, 1.94, 2.12], "In66": [0.04, -0.01, 4.03], "Ga50": [2.81, -1.95, 2.19], "Ga33": [-2.97, 2.14, -1.77], "Ga34": [-3.0, -2.12, -1.76], "Ga59": [-2.9, 2.05, 2.01], "Ga56": [-2.91, -2.07, 2.02], "Ga28": [3.02, -2.1, -1.96], "Ga27": [3.07, 2.14, -2.03], "As35": [-4.29, 0.01, -1.99], "As1": [1.8, 0.06, -5.17]}}, "change of HSE06's formation energy in a cell of twice the area, eV": -0.1, "higher_forms_without_the_electronic_search": {"HSE06": [{"eV_higher": 0.12, "net_spin_moment_mu_B": 2}, {"eV_higher": 0.35, "net_spin_moment_mu_B": 0}], "r²SCAN": [{"eV_higher": 0.08, "net_spin_moment_mu_B": 0}, {"eV_higher": 0.15, "net_spin_moment_mu_B": 0, "new_bonds_angstrom": {"As1–As29": 2.57}}, {"eV_higher": 0.28, "net_spin_moment_mu_B": 0, "new_bonds_angstrom": {"As29–As45": 2.5, "Ga34–In40": 2.83, "In40–Ga56": 2.81, "As44–As45": 2.53, "As45–As49": 2.51}, "broken_bonds_angstrom": {"As25–In40": 3.04, "Ga34–As45": 3.94, "In40–As45": 3.36, "As45–Ga56": 4.02}}, {"eV_higher": 0.57, "net_spin_moment_mu_B": 0, "new_bonds_angstrom": {"As45–As47": 2.61}, "broken_bonds_angstrom": {"In42–As47": 3.68}}, {"eV_higher": 0.88, "net_spin_moment_mu_B": 2, "new_bonds_angstrom": {"As29–As45": 2.48, "Ga34–In40": 3.05, "As45–As49": 2.49}, "broken_bonds_angstrom": {"Ga34–As45": 3.89, "As45–Ga56": 3.96}}]}}, {"charge": "−2", "formation_energy_eV": {"HSE06": 4.3, "HISS": 5.13, "r²SCAN": 3.79}, "in_HSE06": {"net_spin_moment_mu_B": 1, "atoms": [{"atom": "As44", "bonds_angstrom": {"Ga33": 2.478, "Ga59": 2.49, "In42": 2.639}, "bond_angles_degrees": [106.7, 109.4, 113.0], "iao_charge": -0.05, "iao_charge_in_the_clean_stack": -0.17}, {"atom": "As45", "bonds_angstrom": {"Ga34": 2.46, "Ga56": 2.462, "In40": 2.635}, "bond_angles_degrees": [99.9, 100.6, 104.7], "iao_charge": -0.19, "iao_charge_in_the_clean_stack": -0.17}, {"atom": "As29", "bonds_angstrom": {"Ga27": 2.463, "Ga28": 2.472, "In18": 2.626}, "bond_angles_degrees": [101.2, 101.3, 102.5], "iao_charge": -0.21, "iao_charge_in_the_clean_stack": -0.17}, {"atom": "As49", "bonds_angstrom": {"Ga53": 2.462, "Ga50": 2.469, "In66": 2.603}, "bond_angles_degrees": [99.2, 101.7, 103.9], "iao_charge": -0.21, "iao_charge_in_the_clean_stack": -0.17}], "distances_across_the_defect_angstrom": {"As29–As49": 3.57, "As44–As45": 3.69, "As45–As49": 3.73, "As45–As29": 3.78, "As44–As29": 3.94, "As44–As49": 3.94}, "largest_move_of_a_host_atom_angstrom": {"within 5 Å": 0.41, "beyond": 0.11}, "hirshfeld_spins": {"As44": 0.51}, "hyperfine_couplings_MHz": [{"atom": "As44", "isotope": "As-75", "isotropic": 314.5, "principal_values": [138.8, 140.6, 664.1]}, {"atom": "As45", "isotope": "As-75", "isotropic": 141.9, "principal_values": [119.4, 120.4, 185.8]}, {"atom": "In42", "isotope": "In-115", "isotropic": -61.3, "principal_values": [-69.6, -68.3, -46.0]}, {"atom": "As47", "isotope": "As-75", "isotropic": 21.5, "principal_values": [-0.9, 2.7, 62.7]}], "localised_orbitals": [{"eV": 0.01, "spin": "down", "filling": 1.0, "share_on_the_near_atoms": 0.42, "largest_shares": {"As45": 0.17, "As49": 0.06, "As29": 0.04, "Ga34": 0.03}}, {"eV": 0.09, "spin": "up", "filling": 1.0, "share_on_the_near_atoms": 0.43, "largest_shares": {"As29": 0.12, "As49": 0.11, "As44": 0.05, "As45": 0.03}}, {"eV": 0.1, "spin": "up", "filling": 1.0, "share_on_the_near_atoms": 0.43, "largest_shares": {"As29": 0.12, "As49": 0.11, "As44": 0.04, "As1": 0.03}}, {"eV": 0.11, "spin": "down", "filling": 1.0, "share_on_the_near_atoms": 0.58, "largest_shares": {"As29": 0.21, "As49": 0.18, "As1": 0.05, "In18": 0.05}}, {"eV": 0.88, "spin": "down", "filling": 0.0, "share_on_the_near_atoms": 0.67, "largest_shares": {"As44": 0.41, "As45": 0.06}}], "included_correction_for_periodic_images_eV": 0.19, "near_atoms_angstrom": {"As29": [1.34, 0.08, -1.78], "As45": [-1.45, -1.7, 0.06], "As49": [1.37, 0.03, 1.79], "As44": [-1.58, 1.99, 0.05], "Ga28": [2.83, -1.89, -1.93], "In40": [-0.09, -3.96, 0.03], "Ga34": [-2.91, -2.05, -1.89], "Ga50": [2.84, -1.92, 2.14], "Ga27": [2.92, 1.96, -2.01], "Ga53": [2.86, 1.96, 2.09], "In66": [0.09, -0.01, 4.06], "Ga56": [-2.9, -2.07, 2.01], "In42": [-0.02, 4.11, 0.0], "Ga33": [-2.94, 2.06, -2.02], "In18": [0.22, 0.05, -4.16], "Ga59": [-2.96, 2.03, 2.12], "As35": [-4.33, 0.0, -2.05]}}, "change of HSE06's formation energy in a cell of twice the area, eV": 0.05, "higher_forms_without_the_electronic_search": {"r²SCAN": [{"eV_higher": 1.26, "net_spin_moment_mu_B": 1, "new_bonds_angstrom": {"As29–As45": 2.48, "Ga34–In40": 2.81, "In40–Ga56": 2.79, "As45–As49": 2.48}, "broken_bonds_angstrom": {"As25–In40": 3.1, "Ga34–As45": 3.89, "In40–As51": 3.06, "As45–Ga56": 3.95}}]}}, {"charge": "−3", "formation_energy_eV": {"HSE06": 4.85, "HISS": 5.88, "r²SCAN": 4.19}, "in_HSE06": {"net_spin_moment_mu_B": 0, "atoms": [{"atom": "As44", "bonds_angstrom": {"Ga33": 2.454, "Ga59": 2.463, "In42": 2.609}, "bond_angles_degrees": [98.6, 101.0, 103.4], "iao_charge": -0.19, "iao_charge_in_the_clean_stack": -0.17}, {"atom": "As45", "bonds_angstrom": {"Ga34": 2.45, "Ga56": 2.454, "In40": 2.611}, "bond_angles_degrees": [100.0, 101.3, 102.7], "iao_charge": -0.18, "iao_charge_in_the_clean_stack": -0.17}, {"atom": "As29", "bonds_angstrom": {"Ga28": 2.462, "Ga27": 2.465, "In18": 2.621}, "bond_angles_degrees": [100.5, 102.0, 104.1], "iao_charge": -0.2, "iao_charge_in_the_clean_stack": -0.17}, {"atom": "As49", "bonds_angstrom": {"Ga50": 2.457, "Ga53": 2.466, "In66": 2.599}, "bond_angles_degrees": [100.0, 101.6, 105.0], "iao_charge": -0.2, "iao_charge_in_the_clean_stack": -0.17}, {"atom": "Ga8", "bonds_angstrom": {"As20": 2.39, "As7": 2.471, "As9": 2.486}, "bond_angles_degrees": [110.1, 119.0, 123.0], "iao_charge": 0.29, "iao_charge_in_the_clean_stack": 0.37}, {"atom": "O170", "bonds_angstrom": {"Al253": 1.702, "Al152": 1.744}, "bond_angles_degrees": [114.2], "iao_charge": -0.94, "iao_charge_in_the_clean_stack": -0.86}], "distances_across_the_defect_angstrom": {"As44–As45": 3.47, "As29–As49": 3.56, "As45–As49": 3.7, "As44–As29": 3.71, "As44–As49": 3.73, "As45–As29": 3.78}, "broken_bonds_angstrom": {"Ga8–O170": 2.84}, "largest_move_of_a_host_atom_angstrom": {"within 5 Å": 0.46, "beyond": 0.55}, "localised_orbitals": [{"eV": 0.18, "spin": "both", "filling": 1.0, "share_on_the_near_atoms": 0.52, "largest_shares": {"As45": 0.22, "As49": 0.05, "As44": 0.04, "As29": 0.04}}, {"eV": 0.29, "spin": "both", "filling": 1.0, "share_on_the_near_atoms": 0.59, "largest_shares": {"As29": 0.2, "As49": 0.19, "As1": 0.05, "In18": 0.05}}, {"eV": 0.45, "spin": "both", "filling": 1.0, "share_on_the_near_atoms": 0.51, "largest_shares": {"As44": 0.2, "As45": 0.08, "As47": 0.05, "As29": 0.04}}], "included_correction_for_periodic_images_eV": 0.41, "near_atoms_angstrom": {"As29": [1.32, 0.12, -1.77], "As45": [-1.45, -1.67, 0.09], "As49": [1.35, 0.04, 1.79], "As44": [-1.44, 1.8, 0.04], "Ga28": [2.79, -1.85, -1.93], "In40": [-0.16, -3.94, 0.02], "Ga34": [-2.95, -1.98, -1.82], "Ga50": [2.82, -1.9, 2.14], "Ga27": [2.86, 2.03, -1.98], "Ga53": [2.82, 2.01, 2.08], "In66": [0.05, 0.03, 4.04], "In42": [-0.17, 4.08, 0.01], "Ga56": [-2.93, -2.02, 2.01], "Ga33": [-2.91, 2.16, -1.88], "Ga59": [-2.93, 2.12, 1.98], "In18": [0.19, 0.15, -4.13], "As20": [-1.51, -1.91, -3.92], "As35": [-4.34, 0.09, -2.03], "Ga8": [-3.14, -1.9, -5.66], "As7": [-4.32, 0.21, -6.19], "As9": [-4.23, -4.13, -5.83], "O170": [-1.62, -3.24, -7.65], "Al253": [-1.33, -2.0, -8.78], "Al152": [-1.65, -4.84, -8.33]}}, "change of HSE06's formation energy in a cell of twice the area, eV": 0.03}], "agreement_of_the_functionals": {"formation_energies_of_one_sign": "7 of 7"}, "run_times": ["r²SCAN relaxation in our DFT code (262 atoms): 150 s on 16 vCPUs (AMD EPYC).", "search of the defect's forms with the learned potential PET-MAD, 2 runs (261 atoms): 211 to 387 s each on 16 vCPUs (AMD EPYC, Intel Xeon).", "r²SCAN single point with a search for lower states in our DFT code (262 atoms): 126 s on 32 vCPUs (AMD EPYC).", "r²SCAN rough single points on the proposed forms in our DFT code, 8 runs (261 atoms): 149 to 557 s each on 16 vCPUs (AMD EPYC, AMD EPYC 9755, Intel Xeon, Intel Xeon 6975P-C).", "r²SCAN relaxation in our DFT code, 77 runs (261 to 262 atoms): 14 to 46 s each on one H100.", "relaxations with a learned potential, and not DFT, 14 runs (261 atoms): 3 to 13 s each on one shared H100.", "r²SCAN single point with a search for lower states in our DFT code, 8 runs (261 atoms): 16 to 39 s each on one H100.", "HSE06 relaxation in our DFT code, 2 runs (262 to 524 atoms): 30 to 64 s each on one H200.", "HSE06 single point with a search for lower states in our DFT code (262 atoms): 59 s on one H200.", "HSE06 relaxation in our DFT code, 21 runs (261 to 523 atoms): 24 to 290 s each on one H100.", "HSE06 single point with a search for lower states in our DFT code, 15 runs (261 atoms): 54 to 301 s each on one H100.", "HISS single point with a search for lower states in our DFT code, 8 runs (261 to 262 atoms): 71 to 85 s each on one H100.", "TASK single point with a search for lower states in our DFT code, 7 runs (261 atoms): 15 to 23 s each on one H100.", "TASK single point with a search for lower states in our DFT code (262 atoms): 118 s on 32 vCPUs (AMD EPYC)."]}